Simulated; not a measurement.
{"formula": "Sr2CuZn4Ga3", "space_group": "P-4m2", "property": "relaxed structure and formation energy", "method": {"name": "r²SCAN", "program": "dft", "known_error": "On alloys and other crystals with few anions or none in our tests, it missed measured formation enthalpies by 0.05 eV per atom and volumes by 1.5% on average. Its competing phases and elements may have used any of our builds. Put on one zero, their energies agreed within 0.13 meV per atom in nine of ten, but about one magnetic run in fifty ended in another state."}, "notes": ["A learned potential took the relaxation's first steps, and DFT finished it. No distortion of lower symmetry was looked for, except any that an order of spins or orbitals brings, so the crystal may be unstable against one.", "The hull is built from a list of measured and predicted phases of these elements, in the same method. Most of those were relaxed by a learned potential and then loosely by DFT, which in a few left the potential's cell as it was.", "In our tests the cohesive energies of 22 transition metals missed by 0.4 eV per atom on average, and a compound carries its elements' errors in proportion.", "The states at the Fermi level are averaged over about 0.1 eV.", "A label such as Zn1 counts that element's sites, in the structure's order.", "The formation energy is relative to fcc Sr (ferromagnetic in r²SCAN, unlike the real metal; the moments lower that metal by about 8 meV per Sr atom), fcc Cu, hcp Zn and α-Ga.", "Our list of phases has no other structure of this formula, so none was compared."], "values": {"formation_energy_eV_per_atom": -0.335, "energy_above_hull_meV_per_atom": 54, "cohesive_energy_eV_per_atom": 2.52, "band_gap_eV": 0.0, "states_at_fermi_level_per_eV_per_atom": 0.4, "unenhanced_sommerfeld_coefficient_mJ_per_K2_per_mol_of_atoms": 0.94, "density_g_per_cm3": 5.95, "volume_Å3_per_atom": 19.8, "magnetic_order": "none", "dimensions_of_bonding": 3, "is_polar": false, "nearest_neighbours_Å": {"Cu–Zn": 2.51, "Zn–Ga": 2.51, "Sr–Ga": 3.32}, "neighbours": {"Sr": "6 Ga (4 at 3.32 and 2 at 3.37 Å), 8 Zn (4 at 3.36 and 4 at 3.42 Å) and 2 Cu at 3.37 Å", "Cu": "4 Zn at 2.51 Å, 4 Ga at 3.08 Å and 4 Sr at 3.37 Å", "Zn1 and Zn2": "4 Ga at 2.59 Å, 4 Zn at 3.08 Å and 4 Sr at 3.42 Å [distorted cuboctahedron]", "Zn3": "2 Cu at 2.51 Å, 3 Ga (2 at 2.51 and 1 at 2.57 Å) and 4 Sr at 3.36 Å", "Ga1": "4 Zn at 2.51 Å, 4 Cu at 3.08 Å and 4 Sr at 3.37 Å [distorted cuboctahedron]", "Ga2": "5 Zn (1 at 2.57 and 4 at 2.59 Å) and 4 Sr at 3.32 Å"}, "lowest_mixture_of_other_formulas": [{"formula": "SrCu2Zn9", "space_group": "I4_1/amd", "share_of_atoms": 0.5, "formation_energy_eV_per_atom": -0.216, "structure_is_from": "Alexandria"}, {"formula": "SrGa2", "space_group": "P6/mmm", "share_of_atoms": 0.45, "formation_energy_eV_per_atom": -0.602, "structure_is_from": "the Materials Project"}, {"formula": "SrCu2Zn3", "space_group": "Cmcm", "share_of_atoms": 0.05, "formation_energy_eV_per_atom": -0.209, "structure_is_from": "Alexandria"}], "energy_above_that_mixture_meV_per_atom": 54}, "structure": {"cell": {"a": 4.361, "c": 10.41}, "sites": [["Sr", "2g", 0, 0.5, 0.247], ["Cu", "1a", 0, 0, 0], ["Zn", "1c", 0.5, 0.5, 0.5], ["Zn", "1d", 0, 0, 0.5], ["Zn", "2g", 0, 0.5, 0.8804], ["Ga", "1b", 0.5, 0.5, 0], ["Ga", "2g", 0, 0.5, 0.6337]], "relaxed_in": "r²SCAN", "before_relaxation": {"source": "a calculated one from the Alexandria database", "space_group": "P-4m2", "cell": {"a": 4.448, "c": 10.385}, "sites": [["Sr", "2g", 0, 0.5, 0.248], ["Cu", "1a", 0, 0, 0], ["Zn", "1c", 0.5, 0.5, 0.5], ["Zn", "1d", 0, 0, 0.5], ["Zn", "2g", 0, 0.5, 0.8802], ["Ga", "1b", 0.5, 0.5, 0], ["Ga", "2g", 0, 0.5, 0.6342]]}}, "notes_on_the_results": {"notes": ["No lower state came from starting with parallel spins."]}, "run_times": {"relaxation_and_ground_state": ["The learned potential PET-MAD, first guess at the structure, which DFT may not use (10 atoms): 10 s on 4 vCPUs (AMD EPYC).", "r²SCAN single point, 5 runs (10 atoms): from 13 s (192 k-points, light settings) to 25 s (432 k-points) on 4 vCPUs (AMD EPYC), summing to 98 s.", "r²SCAN relaxation (10 atoms, 196 k-points, 5 steps): 32 s on 4 vCPUs (AMD EPYC).", "r²SCAN single point with band energies (10 atoms, 256 k-points, bands at 115 k-points): 14 s on 16 vCPUs (AMD EPYC).", "Together these used 13 vCPU-minutes."]}}